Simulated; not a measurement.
{"formula": "CsPbBr3", "space_group": "Pnma", "property": "lattice thermal conductivity", "of": {"temperature_K": 600}, "method": {"name": "the phonons' Boltzmann equation with three-phonon, four-phonon and isotope scattering, and wave-like tunnelling between branches, on forces from r²SCAN+rVV10", "program": "The DFT code, phono3py 4.13 and FourPhonon 1.3, with our own scripts for the force constants", "known_error": "In our tests near 300 K, some in PBEsol, crystals that were too anharmonic for this method or had imaginary modes came out at 0.3 to 4 times the measured value."}, "notes": ["The crystal is taken as perfectly ordered, and any mixing of its elements on one kind of site, as in a solid solution, would usually lower the conductivity, and greatly if their masses differ widely.", "An element's sites are numbered in the order in which the structure lists them.", "Wavevectors q are in the reciprocal axes of the conventional cell.", "The vibrations are calculated without spin–orbit coupling, which can shift them with such heavy atoms.", "The remaining notes are on the crystal's structure and ground state.", "Without spin–orbit coupling, the gap in r²SCAN+rVV10 of a halide of Tl or Pb is typically about 10% too narrow.", "With spin–orbit coupling a gap in r²SCAN+rVV10 is usually too narrow, so it needn't be nearer the real one than the gap without."], "caution": "Some of these results are doubtful; see the notes after them.", "structure": {"cell": {"a": 9.678, "b": 4.562, "c": 16.691}, "sites": [["Cs", "4c", 0.088, 0.25, 0.171], ["Pb", "4c", 0.3379, 0.25, 0.9375], ["Br", "4c", 0.1969, 0.25, 0.7873], ["Br", "4c", 0.3373, 0.25, 0.5011], ["Br", "4c", 0.4684, 0.25, 0.1151]], "relaxed_in": "r²SCAN+rVV10", "starting_structure": "a calculated one from the Materials Project"}, "values": {"conductivity_W_per_m_K": null}, "ground_state": {"method": "r²SCAN+rVV10", "program": "dft", "energy_above_hull_meV_per_atom": 0, "magnetic_order": "none"}, "notes_on_the_results": {"notes": ["The conductivity isn't settled, since in displacements as large as thermal motion's at 600 K the cubic forces are 44.3% of the harmonic ones, and we trust force constants of the lattice at rest only up to 30%. The fitted force constants give no imaginary phonon.", "Its phonons' widths are on average 16.1% of their frequencies, counting none as over 100%, where we trust this perturbation theory only up to 8%. Without four-phonon scattering, whose calculated rates are unsure once they are so high, the mean width would be 10.1%. The solution itself came to 0.28 W/(m K), as a mean over directions. That and the figures below may be far off, and count as no values. In our tests, crystals that were too anharmonic mostly came out at 0.4 to 0.9 times their measured conductivities, but CuI at 4 times. The force constants were fitted to the forces in 70 randomly displaced supercells, with Born charges found by perturbation theory with r²SCAN.", "By direction, the solution came to 0.25 W/(m K) along a, 0.37 along b and 0.23 along c.", "The heat capacity is 1.12 MJ/(m³ K). In displacements as large as classical thermal motion's, the cubic forces are 44% of the harmonic ones. The strongest bonds set that figure, which says little of a loosely held atom. Over all the modes, most of which carry little heat, the phonons' widths are on average 16.1% of their frequencies, and would be 10.1% without four-phonon scattering. Four-phonon collisions make 21% of the scattering of those that carry the heat.", "Half of the heat is carried by phonons below 20 cm⁻¹, and nine tenths below 59, in a spectrum that reaches 154. Half is carried by free paths of over 4.2 nm, in modes that hold 1.0% of the heat capacity. Half is carried by phonons that are faster than 1.1 km/s, and half by those that live longer than 3.2 ps. These medians follow whichever modes still carry the heat, so more scattering can raise them.", "By frequency, 50% of the heat is carried below 20 cm⁻¹, and from there, in steps of 10 cm⁻¹, the shares are 18, 11, 7, 4, 1, 2 and 2%, with 4% above 90. By branch, counted from the lowest at each wavevector, the first 6 carry 21, 17, 16, 4, 9 and 3%, and the other 54 together 31%.", "These are the 8 modes with the largest shares of the heat on this mesh of 315 wavevectors, each with its number of equivalent wavevectors, its frequency, speed and lifetime, and their joint share: branch 3 at q = (0, 1/15, 0), ×2, 12 cm⁻¹, 2.4 km/s, 17 ps, 4.1%; branch 3 at q = (1/7, 1/15, 0), ×4, 18 cm⁻¹, 2.4 km/s, 5.6 ps, 2.5%; branch 3 at q = (1/7, 0, 0), ×2, 11 cm⁻¹, 2.1 km/s, 12 ps, 2.4%; branch 5 at q = (1/7, 1/15, 1/3), ×8, 23 cm⁻¹, 2.1 km/s, 3.2 ps, 2.3%; branch 5 at q = (0, 1/15, 1/3), ×4, 20 cm⁻¹, 2.2 km/s, 4.5 ps, 2.1%; branch 1 at q = (0, 1/15, 1/3), ×4, 11 cm⁻¹, 1.2 km/s, 13 ps, 2.0%; branch 2 at q = (1/7, 1/15, 1/3), ×8, 13 cm⁻¹, 1.3 km/s, 6.9 ps, 1.8%; branch 5 at q = (1/7, 0, 1/3), ×4, 19 cm⁻¹, 2.0 km/s, 4.4 ps, 1.7%. The modes nearest Γ also stand for the longer waves that the mesh misses, so their shares, and those of the lowest frequencies, depend on the mesh. The four-phonon rates are sampled at random, so the lifetime and share of a mode that is scattered mostly that way can be far off.", "It would be 14% higher without four-phonon scattering, the same with one isotope of each element, and the same by relaxation times, which treat every collision as resisting the flow. Tunnelling between modes gives 53% of it, or 0.15 W/(m K), which is left out of the shares of the heat above. Our own correction for the longest sound waves, which phono3py's mesh samples poorly, gives 6% of the conductivity. In grains of 100 nm, whose walls scatter every phonon, it is 0.27 W/(m K), or 96% as much. That includes 0.15 W/(m K) of tunnelling, which was calculated again with the walls' scattering added to the modes' widths. Of the heat in those grains, tunnelling aside, half is carried below 22 cm⁻¹ and nine tenths below 63, and the lowest three branches carry 50%. With tunnelling, the conductivity within such a grain is 0.24 W/(m K) along a, 0.35 along b and 0.22 along c. Tunnelling isn't calculated again for the mean values without four-phonon scattering and with one isotope of each element, but is held at 0.15 W/(m K).", "By the fitted force constants, the lowest optical mode at Γ is 21 cm⁻¹, moving the atoms mostly along a, with 52% of its kinetic energy on Pb and 40% on Br (21% on Br2 and 16% on Br3); and the lowest mode of the waves that double the cell, at q = (0, 0, 1/2), is 12 cm⁻¹, moving the atoms mostly along a, with 41% of its kinetic energy on Br (15% on Br2 and 14% on Br3), 38% on Pb and 21% on Cs. Under 40 cm⁻¹ the fit can be off by tens of cm⁻¹, and can hide a weak instability. A mode can be low because its atoms are heavy, so these shares needn't show which atom is held most loosely.", "At 600 K its phonons are strongly damped. Heat then also shifts their frequencies, which is left out, and can change the value by a third or more.", "A separate calculation of its harmonic spectrum, by frozen waves, found no imaginary mode at its own wavevectors.", "The remaining notes are on the crystal's structure and ground state.", "Another structure of this formula, a measured one (COD 4510745) in space group Pnma too but with its atoms arranged differently, lies 14 meV per atom above the crystal."]}, "run_times": {"this_property": ["Drawing of randomly displaced supercells: 2 s on 4 vCPUs (AMD EPYC).", "r²SCAN+rVV10 single point, 74 runs: from 7 s (60 atoms, 2 k-points) to 24 s (100 atoms, 3 k-points) on 16 vCPUs (AMD EPYC), summing to 17 min.", "r²SCAN DFPT permittivity and Born charges with their ground state (20 atoms, 16 k-points, further k-points of its own for the field's response): 25 s on 16 vCPUs (AMD EPYC).", "phono3py and FourPhonon, phonon Boltzmann transport with three-phonon scattering and randomly sampled four-phonon processes, after a fit of force constants to given forces (20 atoms, 315 three-phonon q-points): 4.5 min on 16 vCPUs (AMD EPYC).", "Together these used 6.0 vCPU-hours."]}}